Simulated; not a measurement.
{"formula": "Ba3Sr2Mg", "space_group": "Cmmm", "property": "magnetic moments under pressure", "method": {"name": "r²SCAN, from cells of slightly less and more volume with the shape and atoms relaxed, at 0 K", "program": "dft", "known_error": "In our tests of r²SCAN on three strongly magnetic metals, the net moment's fall with pressure was within 12% of the measured one in two of them, but three times too small in YFe₂, and in 29 crystals whose d ln m/d ln V was 1 or more, another meta-GGA found no magnetic order in half, and typically differed by a factor of two in the rest."}, "caution": "Some of these results are doubtful; see the notes after them.", "structure": {"cell": {"a": 6.39, "b": 19.727, "c": 10.432}, "sites": [["Ba", "4k", 0, 0, 0.2737], ["Ba", "8n", 0, 0.3232, 0.2958], ["Sr", "2b", 0.5, 0, 0], ["Sr", "2c", 0.5, 0, 0.5], ["Sr", "4i", 0, 0.1687, 0], ["Mg", "4j", 0, 0.1488, 0.5]], "relaxed_in": "r²SCAN", "starting_structure": "a calculated one from the Alexandria database"}, "values": {"log_moment_slope_with_log_volume": null, "hydrostatic_bulk_modulus_GPa": 10.3}, "ground_state": {"method": "r²SCAN", "program": "dft", "energy_above_hull_meV_per_atom": 43, "magnetic_order": "antiferromagnetic"}, "notes_on_the_results": {"notes": ["Those differ slightly, which adds to the error of any difference between the runs, and can by itself fail a check.", "With 2% less and more volume (steps of 0.02 in ln V), and the shape and atoms relaxed, in the same magnetic order, the pressure changes by +0.21 and −0.20 GPa, which is a bulk modulus of 10.3 GPa. Each 1% of volume changes a by 0.11%, b by 0.20% and c by 0.69%.", "The integral of the spin density's size, which is 0.44 μB per atom, changes by +0.59% when squeezed and by −0.16% when stretched, but some spins turn over, so no slope is given.", "Its elastic constants didn't settle whether the structure is mechanically stable, and these results are for it with its symmetry kept.", "The remaining notes are on the crystal's structure and ground state.", "DFT often gives a metal weak moments that the real one lacks, so this one's may not be real."]}, "run_times": {"this_property": ["r²SCAN relaxation in a fixed cell, 10 runs (24 atoms, 72 k-points, spin-polarised): from 6.0 min (3 steps) to 15 min (4 steps) on 16 vCPUs (AMD EPYC), summing to 1.8 h.", "r²SCAN relaxation in a fixed cell (24 atoms, 72 k-points, spin-polarised, 1 step): 8.9 min on 32 vCPUs (AMD EPYC).", "Together these used 33 vCPU-hours."]}}